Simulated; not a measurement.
{"formula": "NiAl2O4", "space_group": "Cm", "property": "magnetic ground state among collinear orders", "method": {"name": "r²SCAN+U (U = 2.4 eV on Ni)", "program": "dft", "known_error": "On oxides and halides with a U in our tests, it told rightly whether a magnet has a net moment or is an antiferromagnet in 158 of 184, missed measured ordered moments by 0.3 μB on average, and gave an order to 10 of 11 that really have none. Its competing phases and elements may have used any of our builds. Put on one zero, their energies agreed within 0.13 meV per atom in nine of ten, but about one magnetic run in fifty ended in another state."}, "notes": ["The moments are spins alone, and a site's is that within a sphere whose radius is about 0.4 of its atom's shortest bond.", "A label such as Ni1 counts that element's sites, in the structure's order.", "In our tests on oxides of divalent Mn or Ni, the gap in r²SCAN with a U was mostly too narrow, by up to 1.8 eV."], "caution": "Some of these results are doubtful; see the notes after them.", "values": {"magnetic_order": "antiferromagnetic", "kind_of_order_is_decided_in_this_method": true, "net_moment_μB_per_formula_unit": 0.0, "site_moments_μB": {"Ni1": [1.68, -1.68], "Ni2": [1.64, -1.64], "Ni3": [1.68, -1.68], "Ni4": [1.67, -1.67], "Ni5": [1.64, -1.64], "Ni6": [1.66, -1.66], "Ni7": [1.66, -1.66], "Ni8": [1.68, -1.68], "O2": [0.04, -0.04], "O3": [0.04, -0.04], "O5": [0.09, -0.09], "O6": [0.04, -0.04], "O7": [0.03, -0.03], "O10": [0.04, -0.04], "O11": [0.04, -0.04], "O12": [0.03, -0.03], "O13": [0.04, -0.04], "O15": [0.04, -0.04], "O16": [0.04, -0.04], "O17": [0.08, -0.08], "O18": [0.04, -0.04], "O20": [0.08, -0.08], "O21": [0.04, -0.04], "O22": [0.08, -0.08], "O24": [0.08, -0.08]}, "list_of_orders": [{"order": "the ground state's order (spins opposed in none of the Ni7–Ni8 pairs at 2.82 Å, none of the Ni1–Ni3 pairs at 2.82 Å, none of the Ni1–Ni8 pairs at 2.83 Å, all of the Ni2–Ni4 pairs at 3.26 Å, all of the Ni5–Ni7 pairs at 3.32 Å and none of the Ni5–Ni6 pairs at 3.33 Å)", "energy_meV_per_magnetic_atom": -7.9}, {"order": "spins opposed in none of the Ni7–Ni8 pairs at 2.82 Å, none of the Ni1–Ni3 pairs at 2.82 Å, none of the Ni1–Ni8 pairs at 2.83 Å, none of the Ni2–Ni4 pairs at 3.26 Å, all of the Ni5–Ni7 pairs at 3.32 Å and none of the Ni5–Ni6 pairs at 3.33 Å", "energy_meV_per_magnetic_atom": -7.2}, {"order": "spins opposed in none of the Ni7–Ni8 pairs at 2.82 Å, all of the Ni1–Ni3 pairs at 2.82 Å, none of the Ni1–Ni8 pairs at 2.83 Å, all of the Ni2–Ni4 pairs at 3.26 Å, all of the Ni5–Ni7 pairs at 3.32 Å and all of the Ni5–Ni6 pairs at 3.33 Å", "energy_meV_per_magnetic_atom": -4.9}, {"order": "spins opposed in all of the Ni7–Ni8 pairs at 2.82 Å, all of the Ni1–Ni3 pairs at 2.82 Å, none of the Ni1–Ni8 pairs at 2.83 Å, all of the Ni2–Ni4 pairs at 3.26 Å, all of the Ni5–Ni7 pairs at 3.32 Å and all of the Ni5–Ni6 pairs at 3.33 Å", "energy_meV_per_magnetic_atom": -4.4}, {"order": "parallel spins", "energy_meV_per_magnetic_atom": 0}]}, "structure": {"cell": {"a": 9.906, "b": 5.709, "c": 18.808, "beta": 100.23}, "sites": [["Ni", "2a", 0, 0, 0], ["Ni", "2a", 0.0315, 0, 0.5958], ["Ni", "2a", 0.1212, 0, 0.875], ["Ni", "2a", 0.244, 0, 0.7508], ["Ni", "2a", 0.2861, 0, 0.3407], ["Ni", "2a", 0.4993, 0, 0.4992], ["Ni", "2a", 0.7543, 0, 0.2489], ["Ni", "2a", 0.8789, 0, 0.1252], ["Al", "2a", 0.2293, 0, 0.1585], ["Al", "2a", 0.3731, 0, 0.6221], ["Al", "2a", 0.4717, 0, 0.9083], ["Al", "2a", 0.5278, 0, 0.0907], ["Al", "2a", 0.6295, 0, 0.3719], ["Al", "2a", 0.721, 0, 0.6543], ["Al", "2a", 0.771, 0, 0.8438], ["Al", "2a", 0.9787, 0, 0.4047], ["Al", "4b", 0.0069, 0.2518, 0.2491], ["Al", "4b", 0.2499, 0.2502, 0.0004], ["Al", "4b", 0.2534, 0.2458, 0.4991], ["Al", "4b", 0.495, 0.2519, 0.7513], ["O", "2a", 0.0487, 0, 0.7005], ["O", "2a", 0.0688, 0, 0.1929], ["O", "2a", 0.1957, 0, 0.0594], ["O", "2a", 0.2032, 0, 0.5576], ["O", "2a", 0.3064, 0, 0.445], ["O", "2a", 0.3096, 0, 0.9415], ["O", "2a", 0.4404, 0, 0.8088], ["O", "2a", 0.4628, 0, 0.3071], ["O", "2a", 0.5513, 0, 0.6875], ["O", "2a", 0.5606, 0, 0.1871], ["O", "2a", 0.6899, 0, 0.0572], ["O", "2a", 0.696, 0, 0.5569], ["O", "2a", 0.804, 0, 0.9412], ["O", "2a", 0.8102, 0, 0.4383], ["O", "2a", 0.9289, 0, 0.8085], ["O", "2a", 0.9503, 0, 0.3077], ["O", "4b", 0.0731, 0.2528, 0.9411], ["O", "4b", 0.0775, 0.2598, 0.436], ["O", "4b", 0.1752, 0.2708, 0.3107], ["O", "4b", 0.1713, 0.255, 0.809], ["O", "4b", 0.3196, 0.2393, 0.6862], ["O", "4b", 0.3302, 0.2464, 0.1914], ["O", "4b", 0.4212, 0.2314, 0.5618], ["O", "4b", 0.4263, 0.2475, 0.0576]], "relaxed_in": "r²SCAN+U (U = 2.4 eV on Ni)", "starting_structure": "a calculated one from the Materials Project"}, "ground_state": {"method": "r²SCAN+U", "program": "dft", "energy_above_hull_meV_per_atom": 36}, "notes_on_the_results": {"notes": ["By their coarse meshes of k-points, the list's energies can be several meV off.", "The crystal lies 36 meV per atom above another structure of this formula, one from OQMD in space group P4_122.", "Spins are parallel out to 2.83 Å, and opposed in all of the Ni2–Ni4 pairs at 3.28 Å and in all of the Ni5–Ni7 pairs at 3.32 Å.", "This is the lowest state found from 58 collinear starts. The list's distances and energies, per Ni, are from rougher runs with fewer k-points, on the structure relaxed from parallel spins. With the two compared states relaxed and with the full k-points, this state lies 8.3 meV per Ni below parallel spins. The list leaves out further states, from −4.8 up.", "The electrons with a U may settle in several states, and this is the lowest that a search found in this cell."]}}